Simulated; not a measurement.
{"formula": "Tl3MgNi2F9", "space_group": "P-3m1", "property": "magnetic ground state among collinear orders", "method": {"name": "r²SCAN+U (U = 2.4 eV on Ni)", "program": "dft", "known_error": "On oxides and halides with a U in our tests, it told rightly whether a magnet has a net moment or is an antiferromagnet in 158 of 184, missed measured ordered moments by 0.3 μB on average, and gave an order to 10 of 11 that really have none. Its competing phases and elements may have used any of our builds. Put on one zero, their energies agreed within 0.13 meV per atom in nine of ten, but about one magnetic run in fifty ended in another state."}, "notes": ["The moments are spins alone, and a site's is that within a sphere whose radius is about 0.4 of its atom's shortest bond.", "The values with spin–orbit coupling rest on a further run, with no atom moved and the spins started along c. All the others leave it out.", "In our tests on five chlorides and bromides, the gap in r²SCAN with a U was up to 1.5 eV too narrow. We have tested no fluoride, whose gap may be several eV too narrow."], "caution": "Some of these results are doubtful; see the notes after them.", "values": {"magnetic_order": "antiferromagnetic", "kind_of_order_is_decided_in_this_method": true, "net_moment_μB_per_formula_unit": 0.0, "site_moments_μB": {"Ni": [1.76, -1.76]}, "with_spin_orbit": {"sizes_of_spin_moments_μB": {"Ni": 1.76}}, "without_it_on_the_same_k_points": {"sizes_of_spin_moments_μB": {"Ni": 1.76}}, "list_of_orders": [{"order": "the ground state's order (spins opposed in all of the Ni–Ni pairs at 4.11 Å, all at 5.75 Å and none at 5.78 Å)", "energy_meV_per_magnetic_atom": -29}, {"order": "spins opposed in all of the Ni–Ni pairs at 4.11 Å, none at 5.75 Å and none at 5.78 Å", "energy_meV_per_magnetic_atom": -28}, {"order": "spins opposed in 2/3 of the Ni–Ni pairs at 4.11 Å, 2/3 at 5.75 Å and 2/3 at 5.78 Å", "energy_meV_per_magnetic_atom": -19.6}, {"order": "spins opposed in 2/3 of the Ni–Ni pairs at 4.11 Å, 1/3 at 5.75 Å and 2/3 at 5.78 Å", "energy_meV_per_magnetic_atom": -19.5}, {"order": "parallel spins", "energy_meV_per_magnetic_atom": 0}]}, "structure": {"cell": {"a": 5.778, "c": 7.078}, "sites": [["Tl", "1a", 0, 0, 0], ["Tl", "2d", "1/3", "2/3", 0.3303], ["Mg", "1b", 0, 0, 0.5], ["Ni", "2d", "1/3", "2/3", 0.8311], ["F", "3e", 0.5, 0, 0], ["F", "6i", 0.1659, 0.8341, 0.6655]], "relaxed_in": "r²SCAN+U (U = 2.4 eV on Ni)", "starting_structure": "a calculated one from the Alexandria database"}, "ground_state": {"method": "r²SCAN+U", "program": "dft", "energy_above_hull_meV_per_atom": 2}, "notes_on_the_results": {"notes": ["By their coarse meshes of k-points, the list's energies can be several meV off.", "Spins are opposed in all of the Ni–Ni pairs at 4.10 Å and in all at 5.75 Å. The spins form alternating (001) layers, 2.4 to 4.7 Å apart. The pairs that F bridges at over 140° are Ni–F–Ni at 4.10 Å (180°), all opposed.", "This is the lowest state found from nine collinear starts. The list's distances and energies, per Ni, are from rougher runs with fewer k-points, on the structure relaxed from parallel spins. With the two compared states relaxed and with the full k-points, this state lies 29 meV per Ni below parallel spins. The list leaves out further states, from −10.1 up."]}}